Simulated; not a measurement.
{"step": "cyclo[C(CH2CH3)(SiCl2)CHCHCHCH]* → cyclo[C(CH2CH3)(SiCl)CHCHCHCH]* + Cl*", "face": "NiSi₂(111)", "about": "Part of a network of reactions for the thermal atomic layer deposition of NiSi2 on itself. The slab was cut from the crystal at rev-vdW-DF2's lattice (a = 5.437 Å), and is 10.9 Å thick, with its lowest 50% of atoms held and Si outermost. In rev-vdW-DF2 it had the lowest surface energy of 18 endings of 9 low-index faces that aren't polar, each in its smallest cell, at chemical potentials midway between those of the film's equilibria with its two neighbouring solids. In rev-vdW-DF2's tests of this slab with Cl, CO and an adatom, a finer k-mesh than the energies' moved an energy of adsorption by up to 0.02 eV (2.5%), a wider cell (where the site was the same) by 0.009 eV (1.1%), and more held layers by 0.01 eV (1.2%), where the percentages are of those energies' mean size.", "method": "Plane-wave PAW DFT in our DFT code. rev-vdW-DF2 made the structures and vibrations, from starts that learned potentials proposed, and r²SCAN+rVV10, optB88-vdW and RPBE are single points on those structures. optB88-vdW is close kin to rev-vdW-DF2, so their agreement shows little, and RPBE has no dispersion, so it binds large fragments too weakly. A star marks what is adsorbed. Each fragment is alone in its cell on a clean face, where a film that grows is crowded and rough. Energies are electronic, with no zero-point energy unless they say so. The slab is Ni48Si96, with its lowest 72 atoms held, in a cell of 1.54 nm² by 30 Å, with a dipole correction. Its k-mesh is 2×2 shifted for structures and 2×2 shifted for energies, which are extrapolated from a Gaussian smearing of 0.2 eV. Each energy had a search for lower electronic states. rev-vdW-DF2's also tested for a magnet, and the other methods have spin only where it found one. Wavenumbers are with the slab held still, so by the reduced mass the stretch of a bond to one of its atoms is too low, by up to about half where that atom is much the lighter. Reactants and products are each at their lowest found, and apart, from runs that aren't among those timed here. Atoms count as bonded within 1.22 times the sum of their covalent radii plus 0.1 Å, and hollows of different stacking aren't told apart.", "search": "The learned potential PET-MAD began 18 scans and 40 guesses with the bonds half made, and refined the lowest, which it also tried at 24 other places. Another learned potential climbed from 32 copies of the lowest tops. DFT tried 4 of the lowest paths, and a lower one may exist. Moves between sites and conformers are taken to be faster than the step. One calculator jumped between all these structures, which is the likely cause of any warning on its trajectory's energy.", "known_errors": ["Against 15 barriers of small molecules on Ru, Rh, Ir and NiAl, derived from measurements (three are those of functionals that match molecular beams, one of them RPBE), the mean absolute error was 0.41 eV (46% of the mean size) in rev-vdW-DF2, 0.50 (55%) in r²SCAN+rVV10, 0.35 (39%) in optB88-vdW and 0.16 (18%) in RPBE. On average rev-vdW-DF2 put the 7 from the gas 0.56 eV (77%) too low, the 5 splittings on the surface 0.29 eV (31%) too low and the 3 recombinations 0.28 eV (22%) too high. In rev-vdW-DF2, 29 differences between them of over 0.2 eV (0.87 on average) were 58% off, and 86% had the right sign. So rev-vdW-DF2 missed our pass mark (0.2 eV and 25%, with differences under 50% off and 85% right in sign). RPBE met it. Trends between faces are barely tested. No measured case had a halogen, a precursor or a large ligand, or was on Mo or a silicide.", "A random 162 steps were searched again on PET-MAD alone, about three times as hard and from another seed. In rev-vdW-DF2 its top was over 0.1 eV lower (about 14% of a typical barrier) in 24, and that much higher in 11. Only 10 of the lower ones were converged saddles that lead to the products, and those were at most 0.5 eV lower.", "As a test of the program alone, VASP made r²SCAN+rVV10 single points on the same structures for 1099 steps of smaller fragments without spin. Its barriers differed from our DFT code's by a mean 0.004 eV (0.6% of their mean size), and by at most 0.03."], "outcome": "The top is a saddle that was converged on DFT's forces, with a negative curvature along its mode. DFT relaxations from its two sides gave the structures before and after it. Those could stop at 0.05 eV/Å, so either may be a shelf and no true minimum.", "top_above_the_reactants_eV": {"rev-vdW-DF2": 0.74, "r²SCAN+rVV10": 0.88, "optB88-vdW": 0.82, "RPBE": 0.88, "range": "0.14 eV, 17% of their mean size (0.14 eV without RPBE)"}, "reaction_energy_eV": {"rev-vdW-DF2": -0.29, "r²SCAN+rVV10": -0.26, "optB88-vdW": -0.25, "RPBE": -0.44, "range": "0.19 eV, 61% of their mean size (0.04 eV without RPBE)", "signs": "agree"}, "rates": {"about": "By transition-state theory, at kT/h over the highest in free energy of the top and the two sides, with no tunnelling, diffusion or count of equivalent paths. Where two fragments meet, a constant is per site, and is to be multiplied by both coverages. The adsorbate's atoms vibrate harmonically on a rigid slab, with imaginary modes and those under 50 cm⁻¹ raised to that, which understates the entropy of what is loosely bound.", "°C": [200, 300, 400], "forward": {"rev-vdW-DF2_zero_point_change_to_the_top_eV": -0.03, "rev-vdW-DF2_prefactor_over_the_top_at_300_°C_per_s": "3.6e+12", "log10_rate_constant_per_s": {"rev-vdW-DF2": [5.0, 6.3, 7.3], "r²SCAN+rVV10": [3.4, 5.1, 6.2], "optB88-vdW": [4.1, 5.6, 6.7], "RPBE": [3.4, 5.1, 6.2], "range": [1.6, 1.2, 1.1], "range_without_RPBE": [1.6, 1.2, 1.1]}}, "backward": {"rev-vdW-DF2_zero_point_change_to_the_top_eV": 0.0, "rev-vdW-DF2_prefactor_over_the_top_at_300_°C_per_s": "6.8e+11", "log10_rate_constant_per_s": {"rev-vdW-DF2": [0.9, 2.8, 4.1], "r²SCAN+rVV10": [-0.4, 1.7, 3.2], "optB88-vdW": [0.4, 2.4, 3.8], "RPBE": [-2.3, 0.2, 1.9], "range": [3.2, 2.6, 2.2], "range_without_RPBE": [1.3, 1.1, 0.9]}}}, "in_rev-vdW-DF2": {"apart": {"cyclo[C(CH2CH3)(SiCl2)CHCHCHCH]*": "Si to 1 Si; C to 1 Si (×2)", "cyclo[C(CH2CH3)(SiCl)CHCHCHCH]*": "Si to 1 Ni and 2 Si; C to 1 Si (×2)", "Cl*": "Cl to 1 Si"}, "along_the_path": {"before": {"eV_against_the_top_on_the_structures_mesh": -0.72, "parting_Si9–Cl11_Å": 2.1, "bonded": "Si to 1 Si; C to 1 Si (×2)"}, "top": {"eV_against_the_top_on_the_structures_mesh": 0.0, "parting_Si9–Cl11_Å": 2.4, "bonded": "Si to 1 Ni and 1 Si; Cl to 1 Si; C to 1 Si (×2)"}, "after": {"eV_against_the_top_on_the_structures_mesh": -0.55, "parting_Si9–Cl11_Å": 3.82, "bonded": "Si to 1 Ni and 1 Si; Cl to 1 Si; C to 1 Si (×2)"}}, "at_the_top": {"bonds_to_the_slab_Å": {"Si9–Si(s)": [2.34], "Si9–Ni(s)": [2.41], "Cl11–Si(s)": [2.52], "C12–Si(s)": [2.0], "C18–Si(s)": [2.04]}, "own_bonds_Å": {"C1–C5": 1.53, "C5–C8": 1.57, "C8–Si9": 1.94, "Si9–Cl10": 2.12, "Si9–Cl11": 2.4, "C8–C12": 1.56, "C12–C14": 1.49, "C14–C16": 1.35, "C8–C18": 1.59, "C16–C18": 1.49}, "bader_charge_e": -1.17, "bader_charges_e": {"C1": 0.03, "C5": 0.04, "C8": -0.6, "Si9": 1.71, "Cl10": -0.73, "Cl11": -0.63, "C12": -0.54, "C14": -0.06, "C16": -0.05, "C18": -0.49}, "work_function_eV": {"clean": 4.74, "with_it": 4.51}, "d_band_centre_of_the_bonded_atoms_when_clean_eV": -2.66, "largest_move_of_a_slab_atom_Å": 0.28, "wavenumbers_cm-1": "59i 45 72 90 117 133 146 152 170 195 214 217 247 261 312 320 364 406 454 468 577 639 719 740 748 782 869 880 898 916 969 977 1018 1034 1048 1077 1082 1099 1180 1220 1263 1298 1309 1366 1434 1446 1457 1524 2933 2950 2965 2974 2986 3014 3019 3076 3099", "structure_Å": "C1 0.00 0.00 4.59; H2 0.70 -0.62 4.01; H3 0.43 1.01 4.67; H4 -0.04 -0.42 5.61; C5 -1.40 0.03 3.99; H6 -1.98 0.84 4.45; H7 -1.93 -0.91 4.24; C8 -1.47 0.22 2.43; Si9 -1.30 -1.53 1.63; Cl10 -0.34 -2.95 2.88; Cl11 -3.39 -2.50 2.33; C12 -2.90 0.72 2.05; H13 -3.70 0.19 2.59; C14 -2.82 2.18 2.36; H15 -3.70 2.80 2.55; C16 -1.53 2.59 2.42; H17 -1.21 3.62 2.60; C18 -0.59 1.49 2.06; H19 0.37 1.51 2.60; Ni(s) -2.09 -1.66 -0.64; Si(s) 0.26 -1.69 -0.10; Si(s) -3.24 -3.58 0.06; Si(s) -3.19 0.34 0.11; Si(s) -0.02 1.96 0.15"}}, "notes": ["Whatever has over nine atoms other than H is in a wider cell than the rest. Each energy is taken against its own cell's clean slab."], "run_times": ["a search for a fragment's poses with the learned potential PET-MAD (163 atoms): 1,416 s on 16 vCPUs (Intel Xeon).", "a search for a step's saddles with the learned potential PET-MAD (163 atoms): 1,077 s on 16 vCPUs (AMD EPYC).", "rev-vdW-DF2 search for a saddle and its ends in our DFT code, with the learned potential PET-MAD choosing the steps, 2 runs (163 atoms): 764 to 3,861 s each on 16 vCPUs (AMD EPYC, Intel Xeon).", "rev-vdW-DF2 relaxation of a slab in our DFT code (144 atoms): 56 s on 16 vCPUs (AMD EPYC).", "rev-vdW-DF2 single point on a slab in our DFT code, with a search for lower electronic states, 3 runs (144 to 163 atoms): 43 to 506 s each on 16 vCPUs (AMD EPYC).", "r²SCAN+rVV10 single point on a slab in our DFT code, with a search for lower electronic states, 2 runs (144 to 163 atoms): 229 to 1,190 s each on 16 vCPUs (AMD EPYC, Intel Xeon).", "optB88-vdW single point on a slab in our DFT code, with a search for lower electronic states, 2 runs (144 to 163 atoms): 49 to 88 s each on 16 vCPUs (AMD EPYC, Intel Xeon).", "RPBE single point on a slab in our DFT code, with a search for lower electronic states, 2 runs (144 to 163 atoms): 35 to 50 s each on 16 vCPUs (AMD EPYC).", "searches for saddles and their ends with a learned potential, and not DFT (163 atoms): 13 s on one shared H100.", "rev-vdW-DF2 force constants of an adsorbate by finite differences in our DFT code, 4 runs (163 atoms): 818 to 3,355 s each on 16 vCPUs (AMD EPYC, Intel Xeon)."]}